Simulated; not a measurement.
{"formula": "Mg3Ag2Zn7", "space_group": "R-3m", "property": "relaxed structure and formation energy", "method": {"name": "r²SCAN", "program": "dft", "known_error": "On alloys and other crystals with few anions or none in our tests, it missed measured formation enthalpies by 0.05 eV per atom and volumes by 1.5% on average. Its competing phases and elements may have used any of our builds. Put on one zero, their energies agreed within 0.13 meV per atom in nine of ten, but about one magnetic run in fifty ended in another state."}, "notes": ["A learned potential took the relaxation's first steps, and DFT finished it. No distortion of lower symmetry was looked for, except any that an order of spins or orbitals brings, so the crystal may be unstable against one.", "The hull is built from a list of measured and predicted phases of these elements, in the same method. Most of those were relaxed by a learned potential and then loosely by DFT, which in a few left the potential's cell as it was.", "In our tests the cohesive energies of 22 transition metals missed by 0.4 eV per atom on average, and a compound carries its elements' errors in proportion.", "The states at the Fermi level are averaged over about 0.1 eV.", "A label such as Mg1 counts that element's sites, in the structure's order.", "The formation energy is relative to hcp Mg, fcc Ag and hcp Zn.", "Our list of phases has no other structure of this formula, so none was compared."], "structure": {"cell": {"a": 5.139, "c": 25.905}, "sites": [["Mg", "3a", 0, 0, 0], ["Mg", "6c", 0, 0, 0.1447], ["Ag", "6c", 0, 0, 0.3336], ["Zn", "3b", 0, 0, 0.5], ["Zn", "18h", 0.1649, 0.8351, 0.2465]], "relaxed_in": "r²SCAN", "before_relaxation": {"source": "a calculated one from the Alexandria database", "space_group": "R-3m", "cell": {"a": 5.18, "c": 26.565}, "sites": [["Mg", "3a", 0, 0, 0], ["Mg", "6c", 0, 0, 0.1445], ["Ag", "6c", 0, 0, 0.3337], ["Zn", "3b", 0, 0, 0.5], ["Zn", "18h", 0.1648, 0.8352, 0.2465]]}}, "values": {"formation_energy_eV_per_atom": -0.124, "energy_above_hull_meV_per_atom": 18, "cohesive_energy_eV_per_atom": 1.89, "band_gap_eV": 0.0, "states_at_fermi_level_per_eV_per_atom": 0.2, "unenhanced_sommerfeld_coefficient_mJ_per_K2_per_mol_of_atoms": 0.48, "density_g_per_cm3": 6.28, "volume_Å3_per_atom": 16.46, "magnetic_order": "none", "dimensions_of_bonding": 3, "is_polar": false, "nearest_neighbours_Å": {"Zn–Zn": 2.54, "Ag–Zn": 2.69, "Mg–Ag": 2.97, "Mg–Zn": 2.97}, "neighbours": {"Mg1": "6 Ag at 2.97 Å and 12 Zn at 3.42 Å", "Mg2": "12 Zn (6 at 2.97 and 6 at 3.02 Å) and 3 Mg at 3.18 Å", "Ag": "6 Zn (3 at 2.69 and 3 at 2.70 Å), 3 Mg at 2.97 Å and 3 Ag at 2.97 Å", "Zn1": "6 Zn at 2.55 Å and 6 Mg at 3.02 Å [icosahedron]", "Zn2": "5 Zn (2 at 2.54, 1 at 2.55 and 2 at 2.60 Å), 2 Ag at 2.69 and 2.70 Å and 5 Mg (2 at 2.97, 1 at 3.02 and 2 at 3.42 Å) [distorted icosahedron]"}, "lowest_mixture_of_other_formulas": [{"formula": "MgAgZn4", "space_group": "F-43m", "share_of_atoms": 0.5, "formation_energy_eV_per_atom": -0.109, "structure_is_from": "Alexandria"}, {"formula": "Mg2AgZn3", "space_group": "R-3m", "share_of_atoms": 0.5, "formation_energy_eV_per_atom": -0.176, "structure_is_from": "Alexandria"}], "energy_above_that_mixture_meV_per_atom": 18}, "notes_on_the_results": {"notes": ["The relaxed crystal is itself among the listed phases, one from Alexandria.", "No lower state came from starting with parallel spins.", "Its electrons could fill whole bands, but these overlap the next by at least 1.32 eV."]}, "run_times": {"relaxation_and_ground_state": ["The learned potential PET-MAD, first guess at the structure, which DFT may not use (12 atoms): 19 s on 4 vCPUs (Intel Xeon).", "r²SCAN single point, 5 runs (12 atoms): from 10 s (49 k-points, spin-polarised) to 22 s (500 k-points) on 4 vCPUs (AMD EPYC), summing to 81 s.", "r²SCAN relaxation (12 atoms, 242 k-points, 4 steps): 9 s on 16 vCPUs (AMD EPYC).", "r²SCAN single point with band energies (12 atoms, 256 k-points, bands at 150 k-points): 11 s on 16 vCPUs (AMD EPYC).", "Together these used 12 vCPU-minutes."]}}